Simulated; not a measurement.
{"formula": "C8H12I2N4Se2", "space_group": "P-1", "property": "spin–orbit splittings at the band edges", "method": {"name": "r²SCAN with spin–orbit coupling", "program": "dft", "known_error": "In our tests on 11 semiconductors with no atom heavier than tellurium, r²SCAN's split-off energies were typically 5% under the measured ones (in Carrier and Wei, arXiv:cond-mat/0403409), while its gaps are usually too narrow, and its spin splittings have had only one test against measurement (Sakano et al., arXiv:1205.3005)."}, "notes": ["The bands, and so the gap, were made self-consistent with spin–orbit coupling, with no atom moved.", "The crystal has an inversion, which with time reversal keeps every level twofold, so no band's spins are split.", "Coordinates of k are in the reciprocal axes of the conventional cell.", "The remaining notes are on the crystal's structure and ground state.", "In a crystal of molecules, the gap in r²SCAN+rVV10 was typically 35 to 45% narrower than by G₀W₀ in our tests.", "With spin–orbit coupling a gap in r²SCAN+rVV10 is usually too narrow, so it needn't be nearer the real one than the gap without."], "values": {"r²SCAN_gap_without_the_coupling_eV": 2.36, "r²SCAN_gap_with_the_coupling_eV": 2.23, "valence_top_at": "zone-boundary point k = (0, 0.5, 0.5)", "conduction_bottom_at": "zone-boundary point k = (0.5, 0.5, 0)", "valence_spin_splitting_meV": 0, "valence_spin_splitting_coefficient_α_eV_Å": 0, "conduction_spin_splitting_meV": 0, "conduction_spin_splitting_coefficient_α_eV_Å": 0}, "structure": {"cell": {"a": 6.63, "b": 10.322, "c": 11.91, "alpha": 68.14, "beta": 82.38, "gamma": 79.03}, "sites": [["C", "2i", 0.0182, 0.0638, 0.3022], ["C", "2i", 0.0151, 0.4648, 0.7262], ["C", "2i", 0.0988, 0.0668, 0.7789], ["C", "2i", 0.1433, 0.5665, 0.858], ["C", "2i", 0.1602, 0.0452, 0.2134], ["C", "2i", 0.2191, 0.3988, 0.1991], ["C", "2i", 0.3138, 0.4391, 0.2728], ["C", "2i", 0.3189, 0.0203, 0.6085], ["H", "2i", 0.0151, 0.1195, 0.3633], ["H", "2i", 0.0714, 0.6055, 0.9291], ["H", "2i", 0.1613, 0.924, 0.1018], ["H", "2i", 0.1897, 0.5724, 0.374], ["H", "2i", 0.2518, 0.4699, 0.8953], ["H", "2i", 0.2249, 0.648, 0.7915], ["H", "2i", 0.2815, 0.3373, 0.1429], ["H", "2i", 0.3066, 0.0815, 0.18], ["H", "2i", 0.3447, 0.9316, 0.577], ["H", "2i", 0.2901, 0.12, 0.5323], ["H", "2i", 0.4708, 0.417, 0.2969], ["H", "2i", 0.4518, 1.0218, 0.6526], ["N", "2i", 0.016, 0.46, 0.2001], ["N", "2i", 0.0849, 0.9638, 0.166], ["N", "2i", 0.1406, 0.006, 0.6945], ["N", "2i", 0.1667, 0.5228, 0.3171], ["Se", "2i", 0.2684, 0.3773, 0.675], ["Se", "2i", 0.281, 0.1461, 0.8353], ["I", "2i", 0.2508, 0.7128, 0.4931], ["I", "2i", 0.3775, 0.7735, 0.9955]], "relaxed_in": "r²SCAN+rVV10", "starting_structure": "a measured one from the Crystallography Open Database"}, "ground_state": {"method": "r²SCAN+rVV10", "program": "dft", "energy_above_hull_meV_per_atom": 210, "magnetic_order": "none"}, "notes_on_the_results": {"notes": ["Without the coupling, neither edge is a threefold level that lies clear of the other bands, so no split-off energy is given."]}, "run_times": {"this_property": ["r²SCAN single point, 2 runs (56 atoms): 7 s (18 k-points) and 41 s (72 k-points) on 16 vCPUs.", "r²SCAN single point with band energies, 3 runs (56 atoms, 18 k-points): from 27 s (bands at 15 k-points) to 45 s (bands at 68 k-points) on 16 vCPUs (Intel Xeon), summing to 1.8 min.", "r²SCAN+SOC single point with band energies (56 atoms, 18 k-points, with a search for the band edges over many further k-points): 24 s on 16 vCPUs (AMD EPYC).", "Together these used 49 vCPU-minutes."]}}